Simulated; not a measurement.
{"property": "core-level binding energies and their shifts (XPS)", "surface": "bare Ge(100), with buckled dimers (p(2×2))", "species": "GaEt3 (triethylgallium), adsorbed whole. Its Ga is bonded to 1 Ge of the surface.", "structure_from": "r²SCAN+rVV10 in our DFT code relaxed it, after a search with a learned potential. It's the lowest structure found in which the adsorbate stays whole, but the search also met a lower product of a reaction. In that functional it lies at -1.22 eV from the clean slab and the free adsorbate.", "series": ["Core levels after adsorption of compounds of Ga on bare Ge(100), with buckled dimers (p(2×2)), changing the ligands", "Core levels after adsorption of GaEt3 on the bare (100) faces of group IV, changing the crystal", "Core levels after adsorption of GaEt3 on Ge(100), changing how the surface is ended"], "slab": "The slab was cut from the bulk crystal, with 7 atomic layers and an H-capped back. The lowest 2 layers and their H are held. Here its cell has 56 Ge, 31 H, Ga and 6 C in all, on 1.28 nm², which makes 0.78 of the added species per nm². The p(2×2) buckling stands in for the real face's closely related c(4×2).", "definition": "A binding energy is the energy that takes one electron out of that atom's core shell, with the other electrons relaxed and the nuclei held, as in the main line of an X-ray photoelectron spectrum (XPS). It counts from the clean face's vacuum level, with the substrate's own lines held where they are on the clean face, as spectra are aligned in practice. A measured spectrum counts from the sample's Fermi level, and so lies several eV lower, so it's the distances between the lines here, the substrate's included, that compare with one. A shift is this line less the other, so that a positive one is a higher binding energy. Its initial-state part is the change in the depth of the shell's Kohn–Sham level without a hole, and its final-state part is the rest, which is negative where the hole is better screened. Satellites, multiplets and vibrations are left out.", "method": "Plane-wave PAW DFT in VASP 6.6.1, in r²SCAN, HSE06 and PBEsol, all on that one structure, with a cutoff of 450 eV, real-space projectors, Gaussian smearing of 0.05 eV, a shifted 2×2 mesh, and the Coulomb kernel cut off across the vacuum. The PAW files are Ge_d, H, Ga_d and C. Each energy is the difference of two self-consistent total energies, with and without the hole (ΔSCF). The hole is spherical and has no spin, and the rest of the core is frozen. The runs have no spin. The electron leaves the slab. Our own classical correction turns the thin slab, with a hole in every cell, into a thick solid with one hole. It treats the hole as a charge in a layered dielectric (after Komsa and Pasquarello, Phys. Rev. Lett. 110, 095505, 2013), whose permittivity is the slab's own answer to a field in r²SCAN. With a hole the bands' fillings are held, with few or no empty bands, so VASP's warnings of too few bands and of their order are expected. The energy is minimised until a step gains under 3 meV, or for at most 16 steps (twice, if those still gain over 30), in PBEsol from the ground state's orbitals, and then in each other functional from the last one's. That aims at the state which grows out of the ground state, though where the hole pulls an empty level down, electrons can drift into it. Ge's 3d shell is in the valence, so a hole in its 3p shell stands in for one in 3d. HSE06 took one point of that mesh, plus r²SCAN's change from there to the whole mesh. Charges are Bader's, from critic2, and count the hole's own. They're only a rough guide to a shift, since a hole makes its atom's basin swell, and the border between two atoms of one element moves easily. So a species' gain of Bader electrons overstates what the hole draws from the slab, most of all where its atom is bonded to the surface. A bond here is a distance within about 0.4 Å of the sum of two covalent radii.", "scale": "The calculation gives only differences, so each functional is made to match one measured line of each element, which no shift depends on: Ga 2p3/2 at 1116.4 eV from the Fermi level in gallium (as given by the X-Ray Data Booklet), with HSE06 made to match r²SCAN on GaMe3 gas instead; C 1s at 290.84 eV in CH4 gas (as given by Wang and Chong, 2025); Ge 3d5/2 at 36.85 eV in GeH4 gas (our estimate from the unresolved doublet's 36.9 eV in Perry and Jolly, 1973, on a later calibration). ", "known_errors": "Our lab check was on bare and ended faces of Si, Ge, diamond and SiC, small organic molecules on Si and Ge, and bare III–V faces. r²SCAN missed 31 measured shifts between two lines of one element in one sample by 0.12 eV on average, or 25% of their mean size (HSE06 by 0.12 eV and PBEsol by 0.14 eV), and by 0.6 at most, and had the right sign in 24 of the 25 of 0.2 eV or more. It missed 6 distances between lines of unlike elements by 0.17 eV on average, or 0.06% (HSE06 by 0.16 eV and PBEsol by 0.24 eV), and by 0.3 at most. In a change of those from one species or surface to another it missed by 0.23 eV, or 25% of the changes' mean size. That met our own marks. It had no case like this one, with such a species on this sort of substrate, so these values' errors may be larger. The scale of Ga is set in a metallic crystal, and carries over to other materials less well. On such scales r²SCAN's binding energies of gases were off from measurements by -0.1 to +0.1 eV for Sn, -1.2 to -0.3 eV for Ti, -1.1 to -0.3 eV for Cr, +0.3 to +0.4 eV for Fe and +0.2 to +0.9 eV for Co (at most 0.3%), and no other element was tested. A distance between such a line and another element's has that error too, and shifts between like compounds should be surer. On the molecules by which we chose the PAW files, r²SCAN's shifts differed on average from those of all-electron PySCF, whose whole core relaxes, by 0.04 eV for Ga (2%; 4 molecules; 0.29 eV in the final-state part alone), 0.05 eV for C (1%; 10 molecules; 0.03 eV in the final-state part alone) and 0.04 eV for Ge (1%; 5 molecules; 0.10 eV in the final-state part alone). In tests on a few insulators and semiconductors, a line moved by 0.03 eV on average and 0.16 at most with the holes twice as far apart, at the same coverage (21 holes, in PBEsol); by 0.03 eV on average and 0.10 at most with a thicker slab (9 holes, in PBEsol); by 0.01 eV on average and 0.08 at most with a finer k-mesh (15 holes, in PBEsol); by 0.03 eV on average and 0.13 at most with a cutoff of 600 eV and exact projectors (9 holes, in r²SCAN). No shift of a surface species from a free molecule was checked against measurements, and such a one also has the error of the face's vacuum level. The lines are for this coverage, and include the field of the species in the other cells. In three PBEsol tests outside metals, a quarter of the coverage moved a line by 0.14 to 0.37 eV, or 14 to 27% of the species' change to the vacuum level. A line also depends on its structure: bonds 0.02 Å shorter moved one molecule's Hf 4f by 0.22 eV.", "substrate": {"about": "Its own lines are of a hole on one atom near the clean slab's middle, which is only 4 Å under its outermost atoms, moved by their initial-state shifts to the mean of that element's atoms there.", "binding_energy_eV": {"Ge 3d5/2": {"r²SCAN": 33.8, "HSE06": 33.82, "PBEsol": 33.82}}, "standard_deviation_of_those_atoms'_levels_in_r²SCAN_eV": {"Ge": 0.07}, "electronic_permittivity_in_the_slab's_middle_in_r²SCAN": 15.4, "change_of_the_vacuum_level_from_the_clean_face's_in_r²SCAN_eV": -0.05}, "lines": [{"line": "Ga 2p3/2", "atom": "Ga1", "which_is": "Ga in GaEt3, bonded to 3 C, and to Ge of the surface", "atoms_like_it_with_itself": 1, "bond_lengths_ang": {"C": [1.98, 2.0, 2.03], "surface Ge": [2.61]}, "height_over_the_clean_face's_outermost_heavy_atom_ang": 2.2, "binding_energy_eV": {"r²SCAN": 1120.26, "HSE06": 1120.18, "PBEsol": 1120.17}, "shifts": [{"from": "free GaEt3's Ga bonded to 3 C", "eV": {"r²SCAN": -2.51, "HSE06": -2.59, "PBEsol": -2.49}, "initial-state_part_in_r²SCAN_eV": -0.28, "final-state_part_in_r²SCAN_eV": -2.23}], "in_r²SCAN": {"bader_charge_without_and_with_the_hole_e": [1.12, 1.26], "species'_gain_of_bader_electrons_with_the_hole": 0.42, "correction_for_the_hole's_images_already_included_eV": 2.62}}, {"line": "C 1s", "atom": "C2", "which_is": "C in GaEt3, bonded to 2 H, C and Ga", "atoms_like_it_with_itself": 3, "bond_lengths_ang": {"H": [1.1, 1.1], "C": [1.52], "Ga": [2.0]}, "height_over_the_clean_face's_outermost_heavy_atom_ang": 2.6, "binding_energy_eV": {"r²SCAN": 287.85, "HSE06": 287.81, "PBEsol": 287.95}, "shifts": [{"from": "free GaEt3's C bonded to 2 H, C and Ga", "eV": {"r²SCAN": -1.63, "HSE06": -1.7, "PBEsol": -1.66}, "initial-state_part_in_r²SCAN_eV": 0.09, "final-state_part_in_r²SCAN_eV": -1.72}], "in_r²SCAN": {"bader_charge_without_and_with_the_hole_e": [-0.26, -1.14], "species'_gain_of_bader_electrons_with_the_hole": 0.23, "range_of_the_like_atoms'_initial-state_shifts_from_this_one_eV": [-0.18, 0.19], "correction_for_the_hole's_images_already_included_eV": 2.77}}, {"line": "C 1s", "atom": "C3", "which_is": "C in GaEt3, bonded to 3 H and C", "atoms_like_it_with_itself": 1, "bond_lengths_ang": {"H": [1.09, 1.09, 1.1], "C": [1.53]}, "height_over_the_clean_face's_outermost_heavy_atom_ang": 3.1, "binding_energy_eV": {"r²SCAN": 288.89, "HSE06": 288.84, "PBEsol": 288.87}, "shifts": [{"from": "free GaEt3's C bonded to 3 H and C", "eV": {"r²SCAN": -1.43, "HSE06": -1.49, "PBEsol": -1.47}, "initial-state_part_in_r²SCAN_eV": 0.05, "final-state_part_in_r²SCAN_eV": -1.48}], "in_r²SCAN": {"bader_charge_without_and_with_the_hole_e": [0.05, -1.09], "species'_gain_of_bader_electrons_with_the_hole": 0.15, "correction_for_the_hole's_images_already_included_eV": 2.95}}, {"line": "C 1s", "atom": "C4", "which_is": "C in GaEt3, bonded to 3 H and C", "atoms_like_it_with_itself": 2, "bond_lengths_ang": {"H": [1.09, 1.1, 1.11], "C": [1.52]}, "height_over_the_clean_face's_outermost_heavy_atom_ang": 2.2, "binding_energy_eV": {"r²SCAN": 288.9, "HSE06": 288.89, "PBEsol": 288.87}, "shifts": [{"from": "free GaEt3's C bonded to 3 H and C", "eV": {"r²SCAN": -1.42, "HSE06": -1.44, "PBEsol": -1.48}, "initial-state_part_in_r²SCAN_eV": 0.6, "final-state_part_in_r²SCAN_eV": -2.02}], "in_r²SCAN": {"bader_charge_without_and_with_the_hole_e": [0.0, -1.09], "species'_gain_of_bader_electrons_with_the_hole": 0.19, "range_of_the_like_atoms'_initial-state_shifts_from_this_one_eV": [0.0, 0.47], "correction_for_the_hole's_images_already_included_eV": 2.68}}, {"line": "Ge 3d5/2", "atom": "Ge5", "which_is": "surface Ge bonded to 3 Ge, and to Ga of the species", "atoms_like_it_with_itself": 1, "bond_lengths_ang": {"Ge": [2.48, 2.49, 2.51], "species Ga": [2.61]}, "height_over_the_clean_face's_outermost_heavy_atom_ang": -0.2, "binding_energy_eV": {"r²SCAN": 33.39, "HSE06": 33.45, "PBEsol": 33.45}, "shifts": [{"from": "the substrate's own line", "eV": {"r²SCAN": -0.41, "HSE06": -0.37, "PBEsol": -0.37}, "initial-state_part_in_r²SCAN_eV": -0.4, "final-state_part_in_r²SCAN_eV": -0.01}], "in_r²SCAN": {"bader_charge_without_and_with_the_hole_e": [-0.01, -0.29], "correction_for_the_hole's_images_already_included_eV": 2.29}}], "agreement_of_the_functionals": {"shifts_whose_sign_they_agree_on": 5, "shifts_whose_sign_they_disagree_on": 0, "their_mean_span": "0.07 eV, or 4% of the shifts' mean size"}, "clean_face's_top_atoms'_binding_energies_in_r²SCAN_eV": ["Ge bonded to 3 Ge, 0.0 Å deep: 33.29", "Ge bonded to 4 Ge, 1.6 Å deep: 33.65", "Ge bonded to 3 Ge, 0.8 Å deep: 33.86"], "structure": {"about": "In Å, with z along the outward normal. The atoms with lines are numbered, and the rest of the species and the slab's nearest atoms follow.", "cell_ang": [[11.313, 0.0, 0.0], [0.0, 11.313, 0.0], [0.0, 0.0, 24.0]], "atoms": ["Ga1 0.00 0.00 0.00", "C2 1.93 0.41 0.36", "C3 -0.21 -2.80 0.89", "C4 2.34 1.84 0.03", "Ge5 0.16 -1.03 -2.39", "H 3.41 2.03 0.17", "H 2.09 2.10 -1.02", "H 1.79 2.58 0.62", "H 2.11 0.22 1.43", "H 2.57 -0.30 -0.17", "C -2.49 1.35 -0.76", "C -1.05 1.66 -0.49", "H -3.05 1.04 0.13", "H -3.06 2.27 -1.12", "H -2.63 0.59 -1.53", "H -0.56 2.09 -1.38", "H -0.94 2.39 0.31", "C -0.91 -1.45 1.00", "H -0.19 -3.16 -0.14", "H 0.83 -2.74 1.22", "H -0.70 -3.58 1.49", "H -0.97 -1.14 2.05", "H -1.95 -1.54 0.66", "Ge 7.49 2.91 -2.94", "Ge 3.21 1.56 -2.99", "Ge 1.10 0.71 -3.89", "Ge -1.63 -1.98 -3.83", "Ge 1.86 -2.76 -3.04", "Ge 4.93 -0.14 -2.19", "Ge 6.57 0.83 -3.85", "Ge 9.59 3.81 -3.81", "Ge 10.55 5.50 -2.19", "Ge 5.76 4.64 -2.16"]}, "run_times": ["the ground state of a slab in VASP, in PBEsol and then r²SCAN, with its answer to a field (94 atoms): 1,097 s on 16 vCPUs (Intel Xeon).", "the ground state of a slab in VASP, in PBEsol and then r²SCAN and then HSE06 (94 atoms): 2,166 s on 16 vCPUs (Intel Xeon).", "a core hole of a slab in VASP, in PBEsol and then r²SCAN, 5 runs (94 atoms): 593 to 1,093 s each on 16 vCPUs (AMD EPYC, Intel Xeon).", "a core hole of a slab in VASP, in PBEsol and then r²SCAN and then HSE06, 5 runs (94 atoms): 1,504 to 2,519 s each on 16 vCPUs (AMD EPYC, Intel Xeon)."]}